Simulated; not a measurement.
{"formula": "Sm2Co15Ga2", "space_group": "R-3m", "property": "relaxed structure and formation energy", "method": {"name": "r²SCAN", "program": "our DFT code", "known_error": "On magnetic metals in our tests, it missed measured formation enthalpies by 0.08 eV per atom and volumes by 2% on average. Its competing phases and elements may have used any of our builds. Put on one zero, their energies agreed within 0.13 meV per atom in nine of ten, but about one magnetic run in fifty ended in another state."}, "notes": ["A learned potential took the relaxation's first steps, and DFT finished it. No distortion of lower symmetry was looked for, except any that an order of spins or orbitals brings, so the crystal may be unstable against one.", "The hull is built from a list of measured and predicted phases of these elements, in the same method. Most of those were relaxed by a learned potential and then loosely by DFT, which in a few left the potential's cell as it was.", "The states at the Fermi level are averaged over about 0.1 eV.", "A label such as Co1 counts that element's sites, in the structure's order.", "Our list of phases has no other structure of this formula, so none was compared.", "Sm is calculated as trivalent, with its 4f electrons held in the core, so their moment and levels are left out. Its PAW file is pslibrary's, regenerated with an added f projector that was set by agreement with VASP.", "Holding 4f in the core leaves false steps in formation energy from one lanthanide to the next. The energy above the hull mostly cancels these steps. r²SCAN puts the magnetic metals Cr, Fe and Co too low in energy beside many of their compounds, so one that has been made can seem unstable, most of all where that element is among its competing phases. In our tests, the formation energies of CoSb, Co₂P, Zr₂Co, HfCo₂, FeGe, FeSi and Cr₃Si lay about 0.1 to 0.2 eV per atom above measured ones, but those of Pt's alloys with Cr or Fe (CrPt₃, FePt, FePt₃ and Fe₃Pt) lay about as far below. A frozen 4f shell overstates the lanthanides' contraction.", "r²SCAN can give a metal moments that are too large, or that the real one lacks, and can choose the wrong order."], "structure": {"cell": {"a": 8.376, "c": 12.246}, "sites": [["Sm", "6c", 0, 0, 0.3516], ["Co", "9d", 0.5, 0, 0.5], ["Co", "18f", 0.2847, 0, 0], ["Co", "18h", 0.1655, 0.8345, 0.4834], ["Ga", "6c", 0, 0, 0.1051]], "relaxed_in": "r²SCAN", "before_relaxation": {"source": "a calculated one from the Materials Project", "space_group": "R-3m", "cell": {"a": 8.407, "c": 12.316}, "sites": [["Sm", "6c", 0, 0, 0.3505], ["Co", "9d", 0.5, 0, 0.5], ["Co", "18f", 0.2886, 0, 0], ["Co", "18h", 0.1666, 0.8334, 0.4843], ["Ga", "6c", 0, 0, 0.1065]]}}, "values": {"formation_energy_eV_per_atom": -0.07, "energy_above_hull_meV_per_atom": 83, "band_gap_eV": 0.0, "states_at_fermi_level_per_eV_per_atom": 0.65, "unenhanced_sommerfeld_coefficient_mJ_per_K2_per_mol_of_atoms": 1.54, "density_g_per_cm3": 8.87, "volume_Å3_per_atom": 13.05, "magnetic_order_without_4f_moments": "ferromagnetic", "kind_of_order_is_decided_in_this_method": true, "net_moment_without_4f_moments_μB_per_formula_unit": 23.81, "dimensions_of_bonding": 3, "is_polar": false, "nearest_neighbours_Å": {"Co–Co": 2.38, "Co–Ga": 2.53, "Sm–Co": 2.89}, "neighbours": {"Sm": "18 Co at 2.89 to 3.31 Å, 1 Ga at 3.02 Å and 1 Sm at 3.63 Å", "Co1": "8 Co (4 at 2.39 and 4 at 2.43 Å), 2 Ga at 2.53 Å and 2 Sm at 3.31 Å [icosahedron]", "Co2": "8 Co (2 at 2.38, 2 at 2.39 and 4 at 2.57 Å), 2 Ga at 2.71 Å and 2 Sm at 3.02 Å [distorted icosahedron]", "Co3": "8 Co (2 at 2.43, 2 at 2.44 and 4 at 2.57 Å), 1 Ga at 2.62 Å and 3 Sm (1 at 2.89, 1 at 3.14 and 1 at 3.19 Å) [distorted icosahedron]", "Ga": "12 Co (3 at 2.53, 3 at 2.62 and 6 at 2.71 Å), 1 Ga at 2.57 Å and 1 Sm at 3.02 Å"}, "lowest_mixture_of_other_formulas": [{"formula": "Co", "share_of_atoms": 0.789}, {"formula": "SmGa", "space_group": "Cmcm", "share_of_atoms": 0.21, "formation_energy_eV_per_atom": -0.726, "structure_is_from": "the Materials Project"}], "energy_above_that_mixture_meV_per_atom": 83}, "notes_on_the_results": {"notes": ["The formation energy is relative to rhombohedral Sm, ferromagnetic fcc Co (lower in r²SCAN than its usual form) and α-Ga.", "The relaxed crystal is itself among the listed phases, one from the Materials Project, and the Materials Project or the COD lists a sample in its space group."]}, "run_times": {"relaxation_and_ground_state": ["The learned potential PET-OMat, first guess at the structure, which DFT may not use (19 atoms): 10 s on 4 vCPUs (AMD EPYC).", "Our DFT code, r²SCAN single point, 2 runs (19 atoms): 22 s (200 k-points, light settings) and 28 s (50 k-points, spin-polarised) on 4 vCPUs (AMD EPYC).", "Our DFT code, r²SCAN single point, 13 runs (spin-polarised): from 16 s (19 atoms, 200 k-points, light settings) to 1.9 min (38 atoms, 100 k-points, light settings) on 16 vCPUs (AMD EPYC), summing to 9.4 min.", "Our DFT code, r²SCAN relaxation, 3 runs (spin-polarised): from 29 s (19 atoms, 175 k-points, 5 steps) to 1.9 min (38 atoms, 108 k-points, 10 steps) on 16 vCPUs (AMD EPYC), summing to 4.1 min.", "Our DFT code, r²SCAN single point with band energies (19 atoms, 400 k-points, bands at 110 k-points, spin-polarised): 48 s on 16 vCPUs (AMD EPYC).", "Together these used 3.9 vCPU-hours."]}}